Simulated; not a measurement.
{"formula": "Ba3Bi2TeO9", "space_group": "P-3c1", "property": "relaxed structure and ground state", "method": {"name": "vdW-DF-cx", "program": "VASP 6.6.1", "in_general": "The crystal is relaxed with density functional theory in VASP, a plane-wave PAW code, using vdW-DF-cx, a nonlocal van der Waals functional, with spin. DFT starts from a learned potential's guess (PET-MAD or PET-OMat) where that lies near the starting structure, and from the starting structure too where the guess goes far. A few collinear magnetic orders are tried wherever a moment survives, and the relaxation keeps the starting symmetry unless such an order lowers it. All this is at 0 K, for perfectly ordered crystals, without zero-point energy, spin–orbit coupling or a Hubbard U. VASP gives the energies, forces and stresses, and our own optimiser moves the atoms and the cell, with the stress corrected for the finite cutoff.", "caveats": ["Spin–orbit coupling, which is left out, may narrow this gap. In our tests on 266 insulators with bismuth, pooled over methods from PBE and r²SCAN to hybrids and G₀W₀, it took 0.45 eV off the gap in the median, and up to 1.7."]}, "values": {"volume_Å3_per_atom": 16.35, "density_g_per_cm3": 7.46, "formation_energy_eV_per_atom": -2.057, "band_gap_eV": 2.15, "least_direct_gap_eV": 2.18, "magnetic_order": "none"}, "structure": {"cell": {"a": 6.205, "c": 14.717}, "sites": [["Ba", "2a", 0, 0, 0.25], ["Ba", "4d", "1/3", "2/3", 0.0836], ["Bi", "4d", "1/3", "2/3", 0.3339], ["Te", "2b", 0, 0, 0], ["O", "6f", 0.4402, 0, 0.25], ["O", "12g", 0.0728, 0.2877, 0.9237]], "relaxed_in": "vdW-DF-cx", "starting_structure": "a measured one from the Crystallography Open Database", "before_relaxation": {"space_group": "P-3c1", "cell": {"a": 6.183, "c": 14.864}, "sites": [["Ba", "2a", 0, 0, 0.25], ["Ba", "4d", "1/3", "2/3", 0.081], ["Bi", "4d", "1/3", "2/3", 0.3314], ["Te", "2b", 0, 0, 0], ["O", "6f", 0.4543, 0, 0.25], ["O", "12g", 0.0866, 0.2882, 0.926]]}}, "measured": ["Measured at an unlisted temperature: a = 6.183 Å and c = 14.864 Å (Park and Woodward, International Journal of Inorganic Materials 2, 153, 2000; COD 1521722). The relaxed volume is 0.3% smaller. In the measured cell, the relaxed fractional coordinates put every atom within 0.10 Å of its measured place."], "notes_on_the_results": {"notes": ["Relaxed Ba₃Bi₂TeO₉: space group P-3c1, 30 atoms in the primitive cell, 16.35 Å³ per atom, 7.46 g/cm³", "Neighbours: Ba1 has 9 O (3 at 2.73 and 6 at 3.02 Å) [3 more O at 3.47 Å]. Ba2 has 9 O (3 at 2.68, 3 at 3.06 and 3 at 3.14 Å) [3 more O at 3.55 Å]. Bi has 6 O (3 at 2.21 and 3 at 2.47 Å). Te has 6 O at 1.96 Å [TeO₆ octahedron]. O1 has 2 Bi at 2.21 Å (161° apart) and 3 Ba (1 at 2.73 and 2 at 3.06 Å). O2 has 1 Te at 1.96 Å, 1 Bi at 2.47 Å and 3 Ba (1 at 2.68, 1 at 3.02 and 1 at 3.14 Å). The shortest Ba–Bi distance is 3.68 Å.", "Formation energy: −2.057 eV per atom, from bcc Ba (space group Im-3m), rhombohedral Bi (space group R-3m), trigonal Te (space group P3_121) and O₂ molecules.", "Magnetism: no moments survive from a start with parallel spins.", "Band gap (vdW-DF-cx): 2.15 eV, indirect, from a point near k = (0.01, 0.25, 0.17) to a point near k = (0, 0.35, 0.3). At their nearest, the two edges' k-points lie 0.12 Å⁻¹ apart. The least direct gap is 2.18 eV, at a point near k = (0.01, 0.31, 0.28). Spin–orbit coupling, which is left out, may narrow this gap. In our tests on 266 insulators with bismuth, pooled over methods from PBE and r²SCAN to hybrids and G₀W₀, it took 0.45 eV off the gap in the median, and up to 1.7. Here k is in the reciprocal axes of the conventional cell."]}, "run_times": {"this_calculation": ["VASP, vdW-DF-cx single point, 2 runs (30 atoms): 2.2 min (9 k-points, spin-polarised, light settings) and 2.9 min (50 k-points) on 32 vCPUs (AMD EPYC).", "The learned potential PET-OMat, finite-difference Hessian to precondition DFT's relaxation (30 atoms): 15 s on 4 vCPUs (AMD EPYC).", "VASP, vdW-DF-cx relaxation (30 atoms, 9 k-points, 3 steps): 3.9 min on 32 vCPUs (AMD EPYC).", "VASP, vdW-DF-cx single point with band energies (30 atoms, 36 k-points, bands at 126 k-points): 17 min on 32 vCPUs (AMD EPYC).", "Together these used 14 vCPU-hours."]}}